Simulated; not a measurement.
{"formula": "Rb2K2OI2", "space_group": "I4/mmm", "property": "band gap", "method": {"name": "HSE06, without phonons or spin–orbit coupling, but for the values that name the coupling", "program": "dft", "known_error": "In our tests on 150 semiconductors to which it gave 1 to 4 eV, HSE06 missed the measured gap by 0.3 eV on average, and was up to about 1 eV too narrow in ionic ones."}, "notes": ["The change that spin–orbit coupling makes to the gap is from HSE06 made self-consistent with it."], "structure": {"cell": {"a": 5.289, "c": 17.948}, "sites": [["Rb", "4e", 0, 0, 0.1495], ["K", "4c", 0, 0.5, 0], ["O", "2a", 0, 0, 0], ["I", "4e", 0, 0, 0.3583]], "relaxed_in": "r²SCAN+rVV10", "starting_structure": "a calculated one, made by putting other elements into a structure from the Materials Project or the Crystallography Open Database and relaxing it with the learned potential PET-OMat"}, "values": {"band_gap_eV": 2.44, "gap_type": "direct", "valence_top_at": "Γ", "conduction_bottom_at": "Γ", "least_direct_gap_eV": 2.44, "band_gap_with_spin_orbit_eV": 2.43, "least_direct_gap_with_spin_orbit_eV": 2.43}, "ground_state": {"method": "r²SCAN+rVV10", "program": "dft", "energy_above_hull_meV_per_atom": 0, "band_gap_eV": 1.63, "band_gap_with_spin_orbit_eV": 1.62, "magnetic_order": "none"}, "run_times": {"this_property": ["HSE06 single point with band energies (7 atoms, 75 k-points, bands at 4 k-points): 23 s on 16 vCPUs (Intel Xeon).", "HSE06 single point (7 atoms, 25 k-points): 11 s on 16 vCPUs (AMD EPYC).", "HSE06+SOC single point (7 atoms, 25 k-points): 24 s on 16 vCPUs (AMD EPYC).", "Together these used 15 vCPU-minutes."]}}